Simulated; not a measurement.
{"defect": "Ru in place of Hf", "place": "2.1 Å from the electrode's outer plane at interface 1", "stack": "amorphous HfO₂ between Ru(0001) electrodes", "series": ["Ru in place of the oxide's cation, in a stack of amorphous HfO₂ between Ru(0001) electrodes, by its depth", "Impurities in place of the oxide's cation at interface 1, in a stack of amorphous HfO₂ between Ru(0001) electrodes, by the element", "Ru in place of the oxide's cation at the interface, for amorphous HfO₂ between electrodes, by the electrode"], "model": "The clean cell has 204 atoms and an area of 95 Å², with sides of 9.8 and 9.8 Å. It repeats the electrode and the oxide with no vacuum, so it's a shorted capacitor with two interfaces, whose outer planes of metal are 19.0 Å apart. The electrode is 5 atomic planes of hcp Ru(0001). It has r²SCAN's lattice. The oxide has its exact formula, with no further oxygen for the electrode. So thin a glass lies partly in layers along the electrodes. The learned potential PET-MAD melted the oxide and cooled it over 19 ps to its bulk's density, with springs that kept the electrode whole and the layers from mixing. r²SCAN took the lowest of 2 such stacks, tried 14 local disturbances on it (none of the last round lowered it by over 0.06 eV), and relaxed its atoms and period. It is one model, and a real interface has many structures. A barrier comes from a straight line through the oxide's inner potentials, extended towards the metal, though in a glass they can bend. ", "method": "Plane-wave PAW DFT, with waves that fade out about a cutoff of 510 eV and end at 561, a shifted 2×2×1 k-mesh and 0.2 eV of Gaussian smearing, extrapolated to none. The meta-GGA r²SCAN relaxed all the atoms. The screened hybrid HSE06, the meta-GGA LAK and the GGA PBEsol are single points on its structures. Each functional's last run had a search for lower electronic states, and a free spin unless a note says otherwise. A hybrid gives the oxide the widest gap of these, and is the least suited to the metal. The learned potential PET-MAD relaxed 11 starts at this site. r²SCAN relaxed 4 of the resulting forms. Before r²SCAN's lowest form was chosen, another learned potential relaxed 64 distortions of the best so far, and r²SCAN relaxed 2 of the new forms that it gave. The lattice is the clean stack's. Every formation energy includes r²SCAN's step to a 4×4×1 mesh, which is −0.05 eV. The oxide's band edges are its bulk's in the same functional, lined up by the potential at its inner atoms. A glass's lie in the tails of its bands. The cell is neutral, so any charge on the defect comes from the electrodes, whose Fermi level sets it. Every value is for this cell's 10.5 × 10¹³ defects per cm², with no correction to a lone defect. Inside the oxide that density favours smaller charges, lowers a positive defect's levels and raises a negative one's. No value has vibrations or temperature.", "known_errors": "Against 10 measured barriers for electrons, in stacks with stoichiometric interfaces, HSE06 was 1.34 eV off on average (42% of their size), mostly too low. That failed our check, as it did no better between like cases than predicting no change. Against 8 measured barriers for electrons, in stacks with oxidised interfaces, HSE06 was 0.80 eV off on average (25% of their size), mostly too low. That failed our check, as it did no better between like cases than predicting no change. A defect's shift of the barrier had the measured sign in 9 of 9 cases in HSE06, as a median over sites, though 7 of those medians were under 0.1 eV. No formation energy or size of a shift was checked. Where this model's barriers differ from a real gate's, a defect inside the oxide can take another charge there, and its energy differs by about its charge times that. In r²SCAN, doubling the cell's area (at one k-point) lowered the formation energies of charged defects inside the oxide by 0.07 to 0.21 eV in HfO₂ (four cases, averaging 3.5% of their mean size) and by 0.4 to 0.5 eV in SiO₂ (three, 23%). It moved two in amorphous Al₂O₃ by −0.1 and +0.7 eV, the second of which had rebuilt the small cell's glass, and two at an interface by up to 0.06 eV. A harder search, from other random starts, agreed within 0.02 eV in 22 of 23 sampled cases, and lowered one O vacancy in a glass by 1.4 eV (23%). Both used only PET-MAD. Further starts from another learned potential lowered 5 of 50 cases by over 0.1 eV, by a median of 0.4 eV (19%) and up to 4.8, and the method says whether this case had those. No search annealed, so a lower form can still be missed, above all in a glass.", "notes": ["In r²SCAN O132 has left its site, 2.1 Å from the electrode's outer plane at interface 1, for a place 3.1 Å away and 2.2 Å from the electrode's outer plane at interface 1. So the values are of the defect together with that rearrangement.", "The barrier's shift is this form's, and not the defect's in general. In r²SCAN another form, in which no atom has left its site, is 0.69 eV higher, and at this cell's density shifts it by +0.56 eV instead of +0.27.", "The defect's forces on r²SCAN's structure reach 0.6 eV/Å in HSE06 and 1.6 eV/Å in LAK, so a relaxation of its own would lower that energy.", "With a free spin HSE06 makes a false magnet of this electrode (0.26 μB on its average atom), which its values here include.", "In HSE06 and LAK the spins of far atoms differ from the clean stack's, which adds noise to that energy."], "conventions": "A formation energy exchanges atoms with hcp Ru and hcp Hf. A solid element has its r²SCAN structure and no spin, and a hybrid's energy for a metal is a doubtful zero. Edges and peaks count from the Fermi level, and the near atoms' places from the defect, with z rising through the oxide from interface 1 to 2. The barrier runs from the Fermi level to the oxide's conduction edge. The bands' shift fades towards a far electrode because the two are shorted. The barrier's shift follows that of the bands back to the nearer interface, and a positive one raises the electrode's effective work function. A peak is one in the density of Kohn–Sham states on the oxide's atoms near the defect, between −5 and +2.8 eV, and isn't a charge transition level. An orbital of both spins that lay wholly on those atoms would count as two states.", "the_site_in_the_clean_stack_in_r²SCAN": [{"atom": "Hf108", "bonds_angstrom": ["O 2.03", "O 2.09", "O 2.13", "O 2.14", "O 2.15", "Ru 3.05", "Ru 3.22", "Ru 3.57"], "bader_charge": 2.55}], "formation_energy_eV": {"HSE06": 6.2, "LAK": 5.91, "r²SCAN": 6.35, "PBEsol": 6.13}, "electron_barrier_of_the_clean_interface_eV": {"HSE06": 2.33, "LAK": 1.93, "r²SCAN": 1.87, "PBEsol": 1.6}, "agreement_of_the_functionals": {"formation_energy": "the same sign in all, with a spread of 0.44 eV, or 7% of its mean size", "shift_of_the_barrier": "the same sign in all, with a spread of 0.09 eV, or 34% of its mean size"}, "relaxed_structure": {"r²SCAN": {"bonds_angstrom": {"Ru205": {"O132": 2.0, "O155": 2.02, "Ru61": 2.4, "Ru65": 2.65}}, "new_bonds_between_host_atoms_angstrom": {"Ru62–O132": 2.08, "Ru64–O114": 2.22, "Ru68–O183": 2.15, "Hf77–O168": 1.99, "Hf103–O132": 2.15, "O132–Hf157": 2.36}, "broken_bonds_angstrom": {"Ru73–O132": 3.81, "Hf77–O183": 3.07, "Hf98–O132": 4.39, "O113–Hf146": 3.05}, "largest_move_of_a_host_atom_angstrom": {"within 5 Å": 3.16, "beyond": 0.44}, "near_atoms_angstrom": {"Ru205": [0.0, 0.0, 0.0], "O132": [-0.29, -1.98, 0.06], "O155": [-0.06, 1.72, 1.05], "Ru61": [0.92, 0.92, -2.01], "Ru65": [-1.79, -1.94], "Ru62": [0.06, -1.78, -1.97], "O152": [0.4, -0.31, 2.81], "O168": [-2.35, -0.81, 1.42], "O114": [-2.29, 1.81, -0.61], "O141": [1.95, -1.92, 1.18], "Ru73": [2.69, -1.06, -2.13], "Hf77": [-3.37, 0.85, 1.01], "Hf103": [-2.18, -2.91, 0.49], "Ru64": [-1.01, 2.82, -2.12], "Hf167": [-1.22, 3.41, 0.68], "Hf93": [0.39, 1.91, 3.15], "Hf150": [-1.56, -0.91, 3.38]}}}, "other_minima_without_the_electronic_search": {"r²SCAN": [{"eV_higher": 0.69, "bonded_to": "three O and three Ru"}, {"eV_higher": 0.97, "bonded_to": "three Ru and two O"}]}, "electrons": {"HSE06": {"oxide_edges_nearest_the_defect_in_the_clean_stack_eV": {"valence": -3.22, "conduction": 2.33}, "those_edges_as_the_layer_of_defects_shifts_them_eV": {"valence": -3.05, "conduction": 2.5}, "peaks_that_it_adds_in_that_gap": [{"eV": -1.49, "state": "filled", "states_on_the_near_atoms": 1.3, "mostly_on": ["Ru205", "O155"]}, {"eV": 1.71, "state": "empty", "states_on_the_near_atoms": 1.4, "mostly_on": ["Ru205"]}], "bader_electrons_gained_by_the_electrode": -1.12, "bader_charges": {"Ru205": 0.78, "O132": -1.18, "O155": -1.28, "Ru61": -0.03, "Ru65": 0.13}, "their_changes_from_the_clean_stack": {"O132": 0.11, "O155": 0.09, "Ru61": 0.02, "Ru65": 0.0}, "spin_on_the_near_atoms_muB": 0.48, "shift_of_the_oxide's_bands_eV_by_distance_from_that_interface": {"4 Å": 0.21, "7 Å": 0.22, "10 Å": 0.18, "13 Å": 0.13, "15 Å": 0.06}}, "LAK": {"oxide_edges_nearest_the_defect_in_the_clean_stack_eV": {"valence": -2.65, "conduction": 1.93}, "those_edges_as_the_layer_of_defects_shifts_them_eV": {"valence": -2.53, "conduction": 2.06}, "peaks_that_it_adds_in_that_gap": [{"eV": -2.08, "state": "filled", "states_on_the_near_atoms": 1.3, "mostly_on": ["Ru205", "O155"]}, {"eV": 0.59, "state": "empty", "states_on_the_near_atoms": 1.6, "mostly_on": ["Ru205"]}], "bader_electrons_gained_by_the_electrode": -1.17, "bader_charges": {"Ru205": 0.81, "O132": -1.2, "O155": -1.29, "Ru61": 0.02, "Ru65": 0.13}, "their_changes_from_the_clean_stack": {"O132": 0.1, "O155": 0.09, "Ru61": 0.07, "Ru65": 0.0}, "spin_on_the_near_atoms_muB": 2.35, "shift_of_the_oxide's_bands_eV_by_distance_from_that_interface": {"4 Å": 0.16, "7 Å": 0.17, "10 Å": 0.14, "13 Å": 0.11, "15 Å": 0.06}}, "r²SCAN": {"oxide_edges_nearest_the_defect_in_the_clean_stack_eV": {"valence": -2.58, "conduction": 1.87}, "those_edges_as_the_layer_of_defects_shifts_them_eV": {"valence": -2.43, "conduction": 2.02}, "peaks_that_it_adds_in_that_gap": [{"eV": -0.56, "state": "filled", "states_on_the_near_atoms": 2.1, "mostly_on": ["Ru205"]}, {"eV": 1.28, "state": "empty", "states_on_the_near_atoms": 1.4, "mostly_on": ["Ru205"]}], "bader_electrons_gained_by_the_electrode": -1.14, "bader_charges": {"Ru205": 0.73, "O132": -1.16, "O155": -1.25, "Ru61": 0.01, "Ru65": 0.14}, "their_changes_from_the_clean_stack": {"O132": 0.1, "O155": 0.1, "Ru61": 0.06, "Ru65": 0.0}, "spin_on_the_near_atoms_muB": 0.62, "shift_of_the_oxide's_bands_eV_by_distance_from_that_interface": {"4 Å": 0.19, "7 Å": 0.2, "10 Å": 0.16, "13 Å": 0.12, "15 Å": 0.06}}, "PBEsol": {"oxide_edges_nearest_the_defect_in_the_clean_stack_eV": {"valence": -2.29, "conduction": 1.6}, "those_edges_as_the_layer_of_defects_shifts_them_eV": {"valence": -2.17, "conduction": 1.72}, "peaks_that_it_adds_in_that_gap": [{"eV": -0.39, "state": "filled", "states_on_the_near_atoms": 2.4, "mostly_on": ["Ru205"]}, {"eV": 1.08, "state": "empty", "states_on_the_near_atoms": 1.4, "mostly_on": ["Ru205"]}], "bader_electrons_gained_by_the_electrode": -1.05, "bader_charges": {"Ru205": 0.68, "O132": -1.1, "O155": -1.19, "Ru61": 0.0, "Ru65": 0.13}, "their_changes_from_the_clean_stack": {"O132": 0.1, "O155": 0.1, "Ru61": 0.06, "Ru65": 0.0}, "spin_on_the_near_atoms_muB": 0.0, "shift_of_the_oxide's_bands_eV_by_distance_from_that_interface": {"4 Å": 0.16, "7 Å": 0.17, "10 Å": 0.14, "13 Å": 0.1, "15 Å": 0.06}}}, "run_times": ["search of the defect's forms with the learned potential PET-MAD (204 atoms): 253 s on 16 vCPUs (AMD EPYC).", "relaxation with r²SCAN, 8 runs (204 atoms): 102 to 841 s each on 16 vCPUs (AMD EPYC, Intel Xeon).", "single point with r²SCAN, 3 runs (204 atoms): 483 to 1,711 s each on 16 vCPUs (AMD EPYC, Intel Xeon).", "relaxations with a learned potential, and not DFT (204 atoms): 13 s on one shared H100.", "single point with r²SCAN (204 atoms): 839 s on 32 vCPUs (AMD EPYC).", "single point with HSE06, 2 runs (204 atoms): 1,045 to 1,235 s each on one H200.", "single point with LAK, 2 runs (204 atoms): 6,884 to 7,117 s each on 16 vCPUs (AMD EPYC, Intel Xeon).", "single point with PBEsol, 2 runs (204 atoms): 479 to 748 s each on 16 vCPUs (AMD EPYC, Intel Xeon)."]}